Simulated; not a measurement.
{"subject": "Segregation of Si in place of Cu to the (211) twin boundary of CuAl2 (θ phase)", "series": ["Guests in place of Cu at the (211) twin boundary of CuAl2 (θ phase), in which the guest changes", "Si in place of Cu at the grain boundaries of CuAl2 (θ phase), in which the boundary changes"], "method": "Plane-wave PAW r²SCAN, at a cutoff of 450 eV, with no spin–orbit coupling, zero-point energy or entropy. The periodic cell has 144 sites and one guest for every 0.74 nm² of the boundary, 8.4 Å from its images. Its size is fixed, and its second boundary, whose atoms are held, is 14.1 Å away. The learned potential PET-MAD proposed forms at the boundary from 43 starts. r²SCAN relaxed 6 of those forms, mostly the likeliest to be lowest. The perfect crystal, in a cell of 96 sites, was searched likewise. Throughout, the perfect crystal included, the guest replaces one Cu atom. It may prefer another sort of site, which isn't compared here. A guest beside a vacancy wasn't tried, and a large one may lie lower there. Relaxations ran to 0.015 eV/Å, looser than the program's default, on 5 k-points with a Gaussian smearing of 0.25 eV. Each energy is a single point on 27 k-points, at a smearing of 0.15 eV, with a search for lower electronic states, extrapolated to no smearing. In those the program solves a few k-points and interpolates to the rest, which isn't its default, and the search's trials take a coarser mesh. The other cells' meshes are about as dense. The other methods are such single points on r²SCAN's lowest structures, scaled to their own volume of CuAl2: PBEsol (360 eV, lengths × 1.0011) and RPBE (360 eV, lengths × 1.0199). Neighbours are an element's atoms up to 1.25 times as far as its nearest. A Bader charge is left out where the program warned that the basins are ill-defined. A segregation energy is a form's energy less that of the guest's lowest form in the perfect crystal, so a negative one means that the boundary binds it. Whether the guest would dissolve or precipitate isn't tested.", "known_errors": "In our tests on 6 cases in conducting compounds, twice the area moved the lowest segregation energy by 0.03 eV on average (3% of the mean size, and at most 0.05 eV), and the change in the work of separation by 0.02 eV on average (2% of the mean size, and at most 0.03 eV). Harder searches on other potentials found a form over 0.05 eV lower, in the bulk or at the boundary, in 1 of 20 random cases, and on the faces in 1 of 20. The wider cells were of NiAl, RuAl and TiN, the searches were in those, ZrN and TaN, and neither had a silicide or an antisite.", "lab_check": "Too few measurements could be compared to pass or fail our segregation energies in conducting compounds. Against the only one, a loosely measured free energy in NiAl, r²SCAN bound the guest too strongly, by 438% of the measured size.", "clean_boundary": {"method": "r²SCAN", "crystal": "θ phase", "disorientation_deg": 68.16, "energy_J_m2": 0.283, "excess_volume_A": -0.0, "work_of_separation_J_m2": 2.2, "roomiest_hole_radius_A": 2.11, "roomiest_hole_radius_in_the_bulk_A": 1.85, "repeat_in_coincidence_cells": 1, "found_by": "A search of 873 trials on interatomic potentials, ranked by the learned PET-MAD, varied the grains' slide, the boundary's number of atoms and its repeat, at the crystal's composition. r²SCAN relaxed the lowest candidates, and this is the lowest of those that ended soundly, or the simplest that ties with it."}, "in_the_perfect_crystal": [{"form": "in place of Cu", "r²SCAN": {"site_without_the_guest": {"neighbours": "2 Cu at a mean 2.40 Å and 8 Al at a mean 2.56 Å", "Voronoi_volume_A3": 12.1}, "guest_to_neighbours_A": {"Cu": [2.35, 2.36], "Al": [2.64, 2.64, 2.64, 2.64, 2.64, 2.64, 2.64, 2.64]}, "guest_Voronoi_volume_A3": 13.0, "largest_move_of_the_host_A": 0.09, "guest_Bader_charge_e": -2.14}}], "at_the_boundary": [{"form": "in place of Cu, 0.7 Å from the plane", "such_places_per_nm2": 2.71, "r²SCAN": {"site_without_the_guest": {"neighbours": "3 Cu at a mean 2.42 Å and 8 Al at a mean 2.67 Å", "Voronoi_volume_A3": 12.7}, "guest_to_neighbours_A": {"Cu": [2.33, 2.37, 2.39], "Al": [2.6, 2.65, 2.66, 2.66, 2.69, 2.79, 2.92, 3.15]}, "guest_Voronoi_volume_A3": 13.3, "largest_move_of_the_host_A": 0.15, "guest_Bader_charge_e": -1.5, "segregation_energy_eV": -0.16}}, {"form": "in place of Cu, 0.5 Å from the plane", "such_places_per_nm2": 2.71, "r²SCAN": {"site_without_the_guest": {"neighbours": "2 Cu at a mean 2.49 Å and 8 Al at a mean 2.55 Å", "Voronoi_volume_A3": 12.4}, "guest_to_neighbours_A": {"Cu": [2.38, 2.46], "Al": [2.57, 2.59, 2.59, 2.6, 2.63, 2.65, 2.65, 3.07]}, "guest_Voronoi_volume_A3": 13.5, "largest_move_of_the_host_A": 0.28, "guest_Bader_charge_e": -2.13, "segregation_energy_eV": 0.02}}, {"form": "in place of Cu, 1.7 Å from the plane (the tightest site)", "such_places_per_nm2": 2.71, "r²SCAN": {"site_without_the_guest": {"neighbours": "3 Cu at a mean 2.48 Å and 7 Al at a mean 2.52 Å", "Voronoi_volume_A3": 11.9}, "guest_to_neighbours_A": {"Cu": [2.38, 2.39, 2.48], "Al": [2.56, 2.59, 2.6, 2.6, 2.61, 2.65, 2.77]}, "guest_Voronoi_volume_A3": 12.7, "largest_move_of_the_host_A": 0.17, "guest_Bader_charge_e": -1.95, "segregation_energy_eV": 0.07}}, {"form": "in place of Cu, 1.8 Å from the plane (the roomiest site)", "such_places_per_nm2": 2.71, "r²SCAN": {"site_without_the_guest": {"neighbours": "2 Cu at a mean 2.42 Å and 8 Al at a mean 2.58 Å", "Voronoi_volume_A3": 12.7}, "guest_to_neighbours_A": {"Cu": [2.31, 2.41], "Al": [2.59, 2.6, 2.61, 2.63, 2.64, 2.67, 2.68, 2.82]}, "guest_Voronoi_volume_A3": 13.3, "largest_move_of_the_host_A": 0.18, "guest_Bader_charge_e": -2.0, "segregation_energy_eV": 0.11}}, {"form": "in place of Cu, 2.8 Å from the plane", "such_places_per_nm2": 2.71, "r²SCAN": {"site_without_the_guest": {"neighbours": "2 Cu at a mean 2.40 Å and 8 Al at a mean 2.55 Å", "Voronoi_volume_A3": 12.0}, "guest_to_neighbours_A": {"Cu": [2.3, 2.35], "Al": [2.55, 2.59, 2.63, 2.63, 2.64, 2.65, 2.66, 2.74]}, "guest_Voronoi_volume_A3": 12.8, "largest_move_of_the_host_A": 0.13, "guest_Bader_charge_e": -2.15, "segregation_energy_eV": 0.28}}, {"form": "in place of Cu, 3.1 Å from the plane", "such_places_per_nm2": 2.71, "r²SCAN": {"site_without_the_guest": {"neighbours": "2 Cu at a mean 2.44 Å and 8 Al at a mean 2.53 Å", "Voronoi_volume_A3": 11.9}, "guest_to_neighbours_A": {"Cu": [2.35, 2.4], "Al": [2.54, 2.58, 2.6, 2.62, 2.62, 2.63, 2.63, 2.73]}, "guest_Voronoi_volume_A3": 12.8, "largest_move_of_the_host_A": 0.14, "segregation_energy_eV": 0.38}}], "lowest_form": {"segregation_energy_eV": {"r²SCAN": -0.16, "PBEsol": -0.18, "RPBE": -0.13}, "agreement": "The methods agree on the sign. In r²SCAN, PBEsol and RPBE the boundary binds the guest. They span 0.05 eV, or 28% of the largest."}, "cohesion": {"method": "The cell is parted at the weakest cut that was found for the clean boundary (others may be as weak) by 13 Å of vacuum, with a dipole correction, and relaxed. The change in the work of separation is the guest's energy on the faces less that in its lowest form at the boundary (Rice and Wang's measure), so a positive one strengthens it and a negative one embrittles it. This is ideal brittle parting, with no plasticity, and it matters only as far as the guest gathers there. r²SCAN relaxed 3 of the potential's forms on the faces.", "lab_check": "Too few measurements could be compared to pass or fail our changes to cohesion in conducting compounds. r²SCAN had the right sign for 0 of 2 guests that mechanical tests find to strengthen NiAl's boundaries, or for 2 of 2 with the guest left where the cut finds it. No other compound was checked.", "with_the_guest_in_its_lowest_form_on_or_just_under_either_face": {"form": "in place of Cu, 0.3 Å beyond the outermost plane of a face that ends in Al and Cu", "r²SCAN": {"site_without_the_guest": {"neighbours": "5 Al at a mean 2.48 Å and 1 Cu at a mean 2.40 Å"}, "guest_off_that_site_A": 0.33, "guest_to_neighbours_A": {"Cu": [2.43], "Al": [2.54, 2.57, 2.6, 2.67, 2.7]}, "largest_move_of_the_host_A": 0.13, "guest_Bader_charge_e": -1.79, "change_in_work_function_eV": 0.09, "segregation_energy_eV": -0.89}, "change_in_work_of_separation_eV_per_guest": {"r²SCAN": -0.73, "PBEsol": -0.58, "RPBE": -0.53}, "at_this_coverage": {"r²SCAN": {"J_m2": -0.16, "percent_of_the_clean_work": -7.2}}, "agreement": "The methods agree on the sign. In r²SCAN, PBEsol and RPBE it lowers the work of separation of the boundary. They span 0.20 eV, or 27% of the largest."}, "with_the_guest_left_where_that_cut_finds_it": "the same form"}, "structure": {"about": "The lowest form at the boundary, relaxed in r²SCAN, in Å, from the guest outwards. The boundary is normal to z.", "cell": [[6.84, -4.802, 0.0], [1.689, 9.603, 0.0], [0.0, 0.0, 28.107]], "atoms": "Si 0.00 0.00 0.00; Cu 1.52 -1.35 1.14; Cu -0.07 -0.19 -2.36; Cu -1.59 1.40 -1.12; Al -2.37 0.25 1.04; Al -0.92 -2.35 0.81; Al 2.40 1.00 0.57; Al -0.01 2.54 0.80; Al 0.05 0.14 2.68; Al 2.28 -0.66 -1.47; Al 0.76 2.15 -1.82; Al -2.38 -0.97 -1.82; Al -0.06 -2.76 -1.78; Al 1.49 -3.81 0.63; Cu 1.42 -1.73 -3.48; Al -2.96 2.90 0.34; Al -1.57 1.34 -3.70; Al 0.68 -2.55 3.33; Cu -2.31 0.40 3.55; Al -3.81 -1.89 0.30; Al 3.01 -0.43 3.02; Al -1.51 2.73 2.97; Cu -2.44 -3.36 -1.16; Al 1.56 2.26 3.33; Cu 2.40 3.42 1.14; Al -2.35 -2.07 3.00; Al -1.50 3.87 -1.71; Al 1.43 0.75 -4.19; Al 3.76 1.55 -2.08; Al -0.91 -1.33 -4.47; Cu 2.99 -2.92 2.38; Cu -0.81 -4.75 0.00; Al 2.90 -3.33 -2.05; Cu 3.87 1.87 2.36; Cu -0.81 -1.06 4.75; Cu 2.27 3.09 -3.52; Cu 0.74 4.63 -2.45; Al -1.46 5.08 1.00; Al -0.80 -4.70 2.58; Al 1.54 -0.21 5.26; Al -2.42 -3.43 -3.73; Al -0.82 1.41 5.37; Al -0.08 3.45 -4.48; Al -3.91 -0.85 -4.05; Al 1.30 -5.46 -1.42; Al 0.59 -4.04 -4.21; Cu 0.04 3.74 4.71; Cu 3.77 1.62 -4.64; Cu -2.41 0.18 -5.84; Cu 2.94 -3.17 -4.63; Al -3.03 3.94 -4.00; Al 1.43 -1.65 -6.05; Al 2.16 -5.24 3.03; Cu 0.69 -2.54 5.89; Al 3.03 -2.86 4.93; Cu -1.47 5.20 3.54; Al -0.08 1.02 -6.39; Cu 1.54 2.27 5.88; Al -3.16 -0.75 5.68; Al 3.88 1.93 4.93; Al -1.66 -3.40 5.37; Cu -0.91 -1.30 -7.02; Al 2.28 3.16 -6.07; Al 0.69 -5.01 5.25; Al -2.31 4.05 5.67; Al -2.42 2.64 -6.46; Al -0.80 -0.99 7.29; Al 2.92 0.48 -6.78; Al -0.93 -3.78 -6.40; Al -3.26 -2.16 -6.46; Cu 3.04 0.79 7.05; Cu -1.58 4.97 -5.84; Cu -0.07 3.50 -7.01; Al -2.30 1.65 7.61; Al 2.21 -1.53 7.67; Al 0.69 1.14 8.02; Al 0.05 3.81 7.28; Al 2.08 -4.31 -6.78; Cu 2.19 -4.01 7.05; Cu 1.43 2.02 -8.18; Cu 0.59 -2.77 -8.19; Al -2.40 0.24 -8.40; Al -3.14 -3.15 7.61; Al -0.15 -3.66 8.02; Cu -3.14 -0.68 8.22; Al 0.59 -0.30 -8.81; Al 2.94 -1.92 -8.69; Cu -2.29 4.12 8.22; Al -0.91 2.36 -9.13; Al -1.76 -2.45 -9.13; Cu 2.92 0.54 -9.34; Cu -1.65 -2.13 9.43; Cu -0.80 2.68 9.42; Al -1.56 5.04 -8.39; Al 0.69 -1.25 9.86; Al 1.36 -6.33 7.67; Al 3.05 0.84 9.58; Al -0.26 -5.10 -8.81; Al -1.68 0.35 10.07; Cu 2.08 -4.26 -9.34; Al 1.53 3.55 9.86; Al 2.20 -3.96 9.58; Cu 0.70 1.23 10.57; Al 1.42 2.05 -10.73; Cu -3.25 -0.91 -10.51; Al -0.90 -0.06 -11.04; Al 0.58 -2.76 -10.74; Cu -0.15 -3.57 10.57; Al 2.09 -6.72 -8.69; Al -3.14 2.94 10.35; Al -3.98 -1.86 10.34; Al -0.84 5.15 10.07; Cu -2.40 3.89 -10.51; Al -3.20 1.56 -11.07; Al 2.09 -0.62 -11.48; Cu 2.22 -0.32 11.63; Cu -0.88 2.43 -11.69; Al -0.05 4.74 -11.03; Cu -1.73 -2.37 -11.69; Al -1.62 -1.99 12.01; Al -0.78 2.81 12.01; Al 1.34 -2.58 12.29; Al -0.03 0.16 12.64; Al 2.19 2.22 12.29; Al 1.24 -5.42 -11.48; Al -3.23 0.42 12.34; Cu 1.38 -5.13 11.63; Cu 0.58 0.88 -12.92; Al -2.36 6.36 -11.07; Al -3.25 -0.79 -13.04; Al -0.87 -4.64 12.64; Cu -0.26 -3.92 -12.92; Al -0.23 -1.48 -13.43; Cu -3.12 2.84 12.91; Al -2.38 5.22 12.34; Cu -3.96 -1.96 12.91; Al 3.01 1.77 -13.25; Al 2.17 -3.04 -13.25; Al 0.62 3.32 -13.43; Al -2.41 4.01 -13.04; Al -1.75 1.38 -13.72; Cu 2.10 -0.59 -14.03; Al -2.60 -3.42 -13.72; Cu 1.25 -5.39 -14.03"}, "run_times": ["relaxations with the learned potential PET-MAD, which propose the guest's sites, 3 runs (96 to 144 atoms): 66 to 219 s each on 16 vCPUs (AMD EPYC).", "r²SCAN relaxation, 15 runs (96 to 144 atoms): 78 to 551 s each on 8 vCPUs (AMD EPYC, Intel Xeon).", "r²SCAN single point, with a search for lower electronic states, in the DFT code, 2 runs (96 atoms): 289 to 375 s each on 8 vCPUs (AMD EPYC).", "PBEsol stresses of the perfect crystal, for its lattice, in the DFT code (6 atoms): 51 s on 16 vCPUs (AMD EPYC).", "PBEsol single point, with a search for lower electronic states, in the DFT code, 2 runs (96 atoms): 152 to 158 s each on 8 vCPUs (AMD EPYC).", "RPBE stresses of the perfect crystal, for its lattice, in the DFT code (6 atoms): 49 s on 16 vCPUs (AMD EPYC).", "RPBE single point, with a search for lower electronic states, in the DFT code, 2 runs (96 atoms): 117 to 138 s each on 8 vCPUs (AMD EPYC).", "r²SCAN single point, with a search for lower electronic states, in the DFT code (144 atoms): 36 s on one H100.", "r²SCAN single point, with a search for lower electronic states, in the DFT code, 7 runs (144 atoms): 488 to 850 s each on 16 vCPUs (AMD EPYC, Intel Xeon).", "PBEsol single point, with a search for lower electronic states, in the DFT code (144 atoms): 259 s on 16 vCPUs (AMD EPYC).", "PBEsol single point, with a search for lower electronic states, in the DFT code, 2 runs (144 atoms): 15 to 31 s each on one H200.", "RPBE single point, with a search for lower electronic states, in the DFT code (144 atoms): 236 s on 16 vCPUs (AMD EPYC).", "RPBE single point, with a search for lower electronic states, in the DFT code, 2 runs (144 atoms): 18 to 26 s each on one H200.", "r²SCAN single point, with a search for lower electronic states, in the DFT code (144 atoms): 44 s on one H200.", "PBEsol single point, with a search for lower electronic states, in the DFT code (144 atoms): 22 s on one H100.", "RPBE single point, with a search for lower electronic states, in the DFT code (144 atoms): 27 s on one H100."]}